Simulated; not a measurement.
{"series": "recombinative desorption, as the site's atoms change (reaction: Cl* + H* → HCl(g); crystal: Ge; face: (001)-2×1; cover of the other sites: H; site: the two atoms of one dimer)", "what_changes": "the site's atoms", "about": "These values are gathered from the members' own records, and the series may have further members that aren't given here. A pair of members is compared in the methods that have both. The methods disagree on it if two put it in opposite orders, each by more than any stated margin, and it's otherwise too close to tell if one is within that margin. Signs are counted likewise. A percentage is null where the mean size is within the margin. Agreement between methods doesn't show that they're right.", "quantities": [{"quantity": "the barrier from the lowest earlier minimum on the surface to the saddle, in eV", "methods_and_checks": ["Plane-wave PAW DFT on slabs in the DFT code, with no zero-point terms. A learned potential proposed the structures, r²SCAN+rVV10 converged them, and any other method is a single point on those. This sort of step missed our check against measurements. Against 6 measured barriers to the desorption of H₂ from Si, Ge and diamond, and of HCl and HBr from Ge, with zero-point terms added and the lowest of our mechanisms for each, r²SCAN+rVV10 was off by 0.33 eV on average (15% of their mean size), and too high in 4. On the same structures the error was 0.34 eV (15%) in HSE06-D3(BJ), 0.43 eV (19%) in rev-vdW-DF2, 0.49 eV (21%) in RPBE. Of 8 differences over 0.3 eV between those cases, r²SCAN+rVV10 had the right sign in 8, and was off by 0.63 eV (39%) on average. Most of the references rest on desorption peaks with an assumed prefactor, and are uncertain by about 15%. The largest misses, on diamond, are each for one mechanism. RPBE has no dispersion term, so can put a state that dispersion binds, as it does a large adsorbed molecule, far too high. The methods' agreement is therefore also counted without it. A value “on a cluster” is a hybrid's on the slab, corrected to the named method on a cluster that is cut from it, and so isn't independent of that hybrid's."], "members": [{"member": "at the two atoms of one dimer (Ge–Cl and Ge–H)", "note": "The path rises with no saddle."}, {"member": "at the two atoms of one dimer (Ge–Cl and Si–H)", "note": "Its own record lists a doubt. Its saddle is very loose, or another motion's.", "r²SCAN+rVV10": 2.33, "HSE06-D3(BJ)": 2.26, "rev-vdW-DF2": 2.01, "RPBE": 1.98, "ωB97M-V on a cluster": 2.33}, {"member": "at the two atoms of one dimer (Ge–Cl and Sn–H)", "r²SCAN+rVV10": 1.54, "HSE06-D3(BJ)": 1.62, "rev-vdW-DF2": 1.28, "RPBE": 1.34, "ωB97M-V on a cluster": 1.87}], "agreement": {"margin": 0.03, "all methods but RPBE and ωB97M-V on a cluster": {"on_each_member's_sign": {"agree": 2, "disagree": 0}, "on_each_pair's_order": {"agree": 1, "disagree": 0}}, "all methods": {"on_each_member's_sign": {"agree": 2, "disagree": 0}, "on_each_pair's_order": {"agree": 1, "disagree": 0}}, "HSE06-D3(BJ) against r²SCAN+rVV10": {"on_each_member's_sign": {"agree": 2, "disagree": 0}, "on_each_pair's_order": {"agree": 1, "disagree": 0}, "mean_difference": 0.005, "mean_absolute_difference_as_percent_of_the_mean_size": 3.9, "mean_absolute_difference_in_changes_between_members_as_percent_of_their_mean_size": 19.0}, "rev-vdW-DF2 against r²SCAN+rVV10": {"on_each_member's_sign": {"agree": 2, "disagree": 0}, "on_each_pair's_order": {"agree": 1, "disagree": 0}, "mean_difference": -0.29, "mean_absolute_difference_as_percent_of_the_mean_size": 15.0, "mean_absolute_difference_in_changes_between_members_as_percent_of_their_mean_size": 7.6}, "RPBE against r²SCAN+rVV10": {"on_each_member's_sign": {"agree": 2, "disagree": 0}, "on_each_pair's_order": {"agree": 1, "disagree": 0}, "mean_difference": -0.275, "mean_absolute_difference_as_percent_of_the_mean_size": 14.2, "mean_absolute_difference_in_changes_between_members_as_percent_of_their_mean_size": 19.0}, "ωB97M-V on a cluster against r²SCAN+rVV10": {"on_each_member's_sign": {"agree": 2, "disagree": 0}, "on_each_pair's_order": {"agree": 1, "disagree": 0}, "mean_difference": 0.165, "mean_absolute_difference_as_percent_of_the_mean_size": 8.5, "mean_absolute_difference_in_changes_between_members_as_percent_of_their_mean_size": 41.8}}}, {"quantity": "the largest rise on the whole way from the reactants to the products, any desorption included, in eV", "methods_and_checks": ["Plane-wave PAW DFT on slabs in the DFT code, with no zero-point terms. A learned potential proposed the structures, r²SCAN+rVV10 converged them, and any other method is a single point on those. This sort of step missed our check against measurements. Against 6 measured barriers to the desorption of H₂ from Si, Ge and diamond, and of HCl and HBr from Ge, with zero-point terms added and the lowest of our mechanisms for each, r²SCAN+rVV10 was off by 0.33 eV on average (15% of their mean size), and too high in 4. On the same structures the error was 0.34 eV (15%) in HSE06-D3(BJ), 0.43 eV (19%) in rev-vdW-DF2, 0.49 eV (21%) in RPBE. Of 8 differences over 0.3 eV between those cases, r²SCAN+rVV10 had the right sign in 8, and was off by 0.63 eV (39%) on average. Most of the references rest on desorption peaks with an assumed prefactor, and are uncertain by about 15%. The largest misses, on diamond, are each for one mechanism. RPBE has no dispersion term, so can put a state that dispersion binds, as it does a large adsorbed molecule, far too high. The methods' agreement is therefore also counted without it. A value “on a cluster” is a hybrid's on the slab, corrected to the named method on a cluster that is cut from it, and so isn't independent of that hybrid's."], "members": [{"member": "at the two atoms of one dimer (Ge–Cl and Ge–H)", "note": "No saddle was found. Its own record lists a doubt.", "r²SCAN+rVV10": 2.12, "HSE06-D3(BJ)": 2.08, "rev-vdW-DF2": 1.72, "RPBE": 1.44, "ωB97M-V on a cluster": 2.16}, {"member": "at the two atoms of one dimer (Ge–Cl and Si–H)", "note": "Its own record lists a doubt.", "r²SCAN+rVV10": 2.46, "HSE06-D3(BJ)": 2.41, "rev-vdW-DF2": 2.09, "RPBE": 1.99, "ωB97M-V on a cluster": 2.5}, {"member": "at the two atoms of one dimer (Ge–Cl and Sn–H)", "r²SCAN+rVV10": 1.73, "HSE06-D3(BJ)": 1.71, "rev-vdW-DF2": 1.34, "RPBE": 1.34, "ωB97M-V on a cluster": 1.87}], "agreement": {"margin": 0.03, "all methods but RPBE and ωB97M-V on a cluster": {"on_each_member's_sign": {"agree": 3, "disagree": 0}, "on_each_pair's_order": {"agree": 3, "disagree": 0}}, "all methods": {"on_each_member's_sign": {"agree": 3, "disagree": 0}, "on_each_pair's_order": {"agree": 3, "disagree": 0}}, "HSE06-D3(BJ) against r²SCAN+rVV10": {"on_each_member's_sign": {"agree": 3, "disagree": 0}, "on_each_pair's_order": {"agree": 3, "disagree": 0}, "mean_difference": -0.0367, "mean_absolute_difference_as_percent_of_the_mean_size": 1.7, "mean_absolute_difference_in_changes_between_members_as_percent_of_their_mean_size": 4.1}, "rev-vdW-DF2 against r²SCAN+rVV10": {"on_each_member's_sign": {"agree": 3, "disagree": 0}, "on_each_pair's_order": {"agree": 3, "disagree": 0}, "mean_difference": -0.387, "mean_absolute_difference_as_percent_of_the_mean_size": 18.4, "mean_absolute_difference_in_changes_between_members_as_percent_of_their_mean_size": 4.1}, "RPBE against r²SCAN+rVV10": {"on_each_member's_sign": {"agree": 3, "disagree": 0}, "on_each_pair's_order": {"agree": 3, "disagree": 0}, "mean_difference": -0.513, "mean_absolute_difference_as_percent_of_the_mean_size": 24.4, "mean_absolute_difference_in_changes_between_members_as_percent_of_their_mean_size": 39.7}, "ωB97M-V on a cluster against r²SCAN+rVV10": {"on_each_member's_sign": {"agree": 3, "disagree": 0}, "on_each_pair's_order": {"agree": 3, "disagree": 0}, "mean_difference": 0.0733, "mean_absolute_difference_as_percent_of_the_mean_size": 3.5, "mean_absolute_difference_in_changes_between_members_as_percent_of_their_mean_size": 13.7}}}, {"quantity": "the reaction energy, in eV", "methods_and_checks": ["Plane-wave PAW DFT on slabs in the DFT code, with no zero-point terms. A learned potential proposed the structures, r²SCAN+rVV10 converged them, and any other method is a single point on those. This sort of step missed our check against measurements. Against 6 measured barriers to the desorption of H₂ from Si, Ge and diamond, and of HCl and HBr from Ge, with zero-point terms added and the lowest of our mechanisms for each, r²SCAN+rVV10 was off by 0.33 eV on average (15% of their mean size), and too high in 4. On the same structures the error was 0.34 eV (15%) in HSE06-D3(BJ), 0.43 eV (19%) in rev-vdW-DF2, 0.49 eV (21%) in RPBE. Of 8 differences over 0.3 eV between those cases, r²SCAN+rVV10 had the right sign in 8, and was off by 0.63 eV (39%) on average. Most of the references rest on desorption peaks with an assumed prefactor, and are uncertain by about 15%. The largest misses, on diamond, are each for one mechanism. RPBE has no dispersion term, so can put a state that dispersion binds, as it does a large adsorbed molecule, far too high. The methods' agreement is therefore also counted without it. A value “on a cluster” is a hybrid's on the slab, corrected to the named method on a cluster that is cut from it, and so isn't independent of that hybrid's."], "members": [{"member": "at the two atoms of one dimer (Ge–Cl and Ge–H)", "note": "Its own record lists a doubt.", "r²SCAN+rVV10": 2.12, "HSE06-D3(BJ)": 2.08, "rev-vdW-DF2": 1.72, "RPBE": 1.44, "ωB97M-V on a cluster": 2.16}, {"member": "at the two atoms of one dimer (Ge–Cl and Si–H)", "note": "Its own record lists a doubt.", "r²SCAN+rVV10": 2.46, "HSE06-D3(BJ)": 2.41, "rev-vdW-DF2": 2.09, "RPBE": 1.82, "ωB97M-V on a cluster": 2.5}, {"member": "at the two atoms of one dimer (Ge–Cl and Sn–H)", "r²SCAN+rVV10": 1.73, "HSE06-D3(BJ)": 1.71, "rev-vdW-DF2": 1.34, "RPBE": 1.05, "ωB97M-V on a cluster": 1.81}], "agreement": {"margin": 0.03, "all methods but RPBE and ωB97M-V on a cluster": {"on_each_member's_sign": {"agree": 3, "disagree": 0}, "on_each_pair's_order": {"agree": 3, "disagree": 0}}, "all methods": {"on_each_member's_sign": {"agree": 3, "disagree": 0}, "on_each_pair's_order": {"agree": 3, "disagree": 0}}, "HSE06-D3(BJ) against r²SCAN+rVV10": {"on_each_member's_sign": {"agree": 3, "disagree": 0}, "on_each_pair's_order": {"agree": 3, "disagree": 0}, "mean_difference": -0.0367, "mean_absolute_difference_as_percent_of_the_mean_size": 1.7, "mean_absolute_difference_in_changes_between_members_as_percent_of_their_mean_size": 4.1}, "rev-vdW-DF2 against r²SCAN+rVV10": {"on_each_member's_sign": {"agree": 3, "disagree": 0}, "on_each_pair's_order": {"agree": 3, "disagree": 0}, "mean_difference": -0.387, "mean_absolute_difference_as_percent_of_the_mean_size": 18.4, "mean_absolute_difference_in_changes_between_members_as_percent_of_their_mean_size": 4.1}, "RPBE against r²SCAN+rVV10": {"on_each_member's_sign": {"agree": 3, "disagree": 0}, "on_each_pair's_order": {"agree": 3, "disagree": 0}, "mean_difference": -0.667, "mean_absolute_difference_as_percent_of_the_mean_size": 31.7, "mean_absolute_difference_in_changes_between_members_as_percent_of_their_mean_size": 5.5}, "ωB97M-V on a cluster against r²SCAN+rVV10": {"on_each_member's_sign": {"agree": 3, "disagree": 0}, "on_each_pair's_order": {"agree": 3, "disagree": 0}, "mean_difference": 0.0533, "mean_absolute_difference_as_percent_of_the_mean_size": 2.5, "mean_absolute_difference_in_changes_between_members_as_percent_of_their_mean_size": 5.5}}}]}